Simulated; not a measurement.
{"formula": "Mg2Si2As3P", "space_group": "C2", "property": "lattice thermal conductivity", "of": {"temperature_K": 600}, "method": {"name": "the phonons' Boltzmann equation with three-phonon, four-phonon and isotope scattering, and wave-like tunnelling between branches, on forces from r²SCAN", "program": "The DFT code, phono3py 4.13 and FourPhonon 1.3, with our own scripts for the force constants", "known_error": "In our test of r²SCAN near 300 K on 44 crystals that are bonded in three dimensions, it lay typically 13% above single crystals' measured values and 50% above polycrystals', and one in ten was off by a factor of 2."}, "notes": ["As and P are ordered here on sites with like surroundings, over which a real sample may mix them at random. The conductivity is the ordered model's. Scattering by disorder is left out, so the disordered alloy's may be several times lower, above all where it mixes unlike masses.", "The conductivity is a mean over directions, for the perfect lattice as it is at 0 K, whether or not that survives to this temperature.", "The force constants were fitted to the forces in 178 randomly displaced supercells, with Born charges found by perturbation theory with r²SCAN.", "The strongest bonds set the cubic forces' share, which says little of a loosely held atom.", "The carriers' medians are weighted by the heat that each mode carries, and that of the free path needn't be the product of the other two. These medians follow whichever modes still carry the heat, so more scattering can raise them.", "Branches are counted from the lowest at each wavevector.", "The phonons' mesh has 1,210 wavevectors, and a listed mode's share of the heat is that of all its equivalent wavevectors together. The modes nearest Γ also stand for the longer waves that the mesh misses, so their shares, and those of the lowest frequencies, depend on the mesh.", "Tunnelling between branches is in the conductivity, and is left out of the shares of the heat and of the medians.", "The grains' walls are taken to scatter every phonon. The values by axis within one grain have the bulk crystal's tunnelling.", "An element's sites are numbered in the order in which the structure lists them.", "Wavevectors q are in the reciprocal axes of the conventional cell.", "The remaining notes are on the crystal's structure and ground state.", "The gap in r²SCAN is typically 20 to 30% too narrow, by our tests."], "structure": {"cell": {"a": 12.021, "b": 5.885, "c": 5.848, "beta": 118.53}, "sites": [["Mg", "4c", 0.1212, 0, 0.8647], ["Si", "4c", 0.123, 0.4879, 0.3784], ["As", "2a", 0, 0.7034, 0], ["As", "4c", 0.2501, 0.7409, 0.7149], ["P", "2b", 0, 0.2853, 0.5]], "relaxed_in": "r²SCAN", "starting_structure": "a calculated one from the Open Quantum Materials Database"}, "values": {"conductivity_W_per_m_K": 7.9, "conductivity_by_axis_W_per_m_K": {"a": 8.1, "b": 7.6, "c": 7.9}, "isotopically_pure_conductivity_W_per_m_K": 7.9, "conductivity_in_100_nm_grains_W_per_m_K": 4.0, "conductivity_by_axis_within_one_100_nm_grain_W_per_m_K": {"a": 3.9, "b": 4.1, "c": 3.9}, "frequency_below_which_heat_is_carried_in_100_nm_grains_cm-1": {"50%": 69, "90%": 143}, "percent_of_heat_by_the_lowest_three_branches_in_100_nm_grains": 66, "lattice_thermal_diffusivity_mm2_per_s": 4.5, "isochoric_heat_capacity_MJ_per_m3_K": 1.76, "heat_carriers": {"median_free_path_nm": 98, "median_speed_km_per_s": 3.1, "median_lifetime_ps": 27, "percent_of_heat_capacity_that_carries_half_the_heat": 0.58}, "frequency_below_which_heat_is_carried_cm-1": {"50%": 48, "90%": 120}, "percent_of_heat_by_frequency_cm-1": {"0 to 20": 8, "20 to 40": 32, "40 to 60": 23, "60 to 80": 15, "80 to 100": 6, "100 to 120": 5, "120 to 140": 4, "140 to 160": 2, "over 160": 4}, "percent_of_heat_by_branch": {"1": 29, "2": 30, "3": 23, "4": 3, "5": 4, "6": 2, "7 to 24": 9}, "modes_that_carry_the_most_heat": [{"branch": 1, "at": "q = (0, 0, 1/11)", "equivalent_wavevectors": 2, "frequency_cm-1": 17, "speed_km_per_s": 3.7, "lifetime_ps": 250, "percent_of_heat": 3.0}, {"branch": 3, "at": "q = (1/5, 0, −1/11)", "equivalent_wavevectors": 2, "frequency_cm-1": 39, "speed_km_per_s": 6.0, "lifetime_ps": 74, "percent_of_heat": 2.5}, {"branch": 2, "at": "q = (1/5, 0, 0)", "equivalent_wavevectors": 2, "frequency_cm-1": 24, "speed_km_per_s": 3.7, "lifetime_ps": 190, "percent_of_heat": 2.4}, {"branch": 3, "at": "q = (0, 0, 1/11)", "equivalent_wavevectors": 2, "frequency_cm-1": 36, "speed_km_per_s": 5.9, "lifetime_ps": 68, "percent_of_heat": 2.1}, {"branch": 3, "at": "q = (0, 1/11, 0)", "equivalent_wavevectors": 2, "frequency_cm-1": 30, "speed_km_per_s": 5.8, "lifetime_ps": 79, "percent_of_heat": 2.1}, {"branch": 2, "at": "q = (0, 1/11, 1/11)", "equivalent_wavevectors": 4, "frequency_cm-1": 25, "speed_km_per_s": 3.7, "lifetime_ps": 94, "percent_of_heat": 1.9}, {"branch": 1, "at": "q = (1/5, 0, 0)", "equivalent_wavevectors": 2, "frequency_cm-1": 24, "speed_km_per_s": 3.7, "lifetime_ps": 150, "percent_of_heat": 1.9}, {"branch": 2, "at": "q = (0, 1/11, 0)", "equivalent_wavevectors": 2, "frequency_cm-1": 20, "speed_km_per_s": 3.7, "lifetime_ps": 160, "percent_of_heat": 1.8}], "heat_capacity_weighted_anharmonic_linewidth_percent_of_frequency": 1.6, "cubic_forces_at_classical_thermal_displacements_percent_of_harmonic": 24, "four_phonon_percent_of_heat_carrying_phonons_scattering": 14, "tunnelling_percent_of_conductivity": 1}, "ground_state": {"method": "r²SCAN", "program": "dft", "energy_above_hull_meV_per_atom": 2, "magnetic_order": "none"}, "notes_on_the_results": {"notes": ["The conductivity would be 17% higher without four-phonon scattering, and unchanged in the relaxation-time approximation.", "Our own correction for the longest sound waves, which phono3py's mesh samples poorly, gives 15% of the conductivity.", "By the fitted force constants, the lowest optical mode at Γ is 93 cm⁻¹, with 72% of its kinetic energy on As (53% on As2 and 19% on As1) and 19% on Mg; and the lowest mode of the waves that double the cell, at q = (1, 0, 1/2), is 63 cm⁻¹, with 77% of its kinetic energy on As (41% on As1 and 36% on As2), 12% on Si and 11% on Mg.", "A separate calculation of its harmonic spectrum, by frozen waves, found no imaginary mode at its own wavevectors."]}, "run_times": {"this_property": ["Drawing of randomly displaced supercells: 2 s on 4 vCPUs (AMD EPYC).", "r²SCAN single point, 52 runs: from 6 s (40 atoms, 2×2×2 k-mesh) to 45 s (40 atoms, 12 k-points) on 16 vCPUs, summing to 11 min.", "r²SCAN single point, 130 runs: from 9 s (24 atoms, 9 k-points) to 34 s (32 atoms, 12 k-points) on 4 vCPUs (AMD EPYC), summing to 40 min.", "r²SCAN DFPT permittivity and Born charges with their ground state (8 atoms, 75 k-points, further k-points of its own for the field's response): 29 s on 16 vCPUs (AMD EPYC).", "phono3py and FourPhonon, phonon Boltzmann transport with three-phonon scattering and randomly sampled four-phonon processes, after a fit of force constants to given forces (8 atoms, 1,210 three-phonon q-points): 4.6 min on 16 vCPUs (AMD EPYC).", "Together these used 6.8 vCPU-hours."]}}